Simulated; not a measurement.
{"step": "RuCl4* → RuCl3* + Cl*", "covered_by": "Cl*, 6 in the cell, or 6.2 a nm²", "face": "CsCl-type RuSi(110)", "about": "Part of a network of reactions for the thermal atomic layer deposition of RuSi on itself. The slab was cut from the crystal at rev-vdW-DF2's lattice (a = 2.931 Å), and is 6.3 Å thick, with its lowest 50% of atoms held and Ru and Si outermost. In rev-vdW-DF2 it had the lowest surface energy of 8 endings of 5 low-index faces that aren't polar, each in its smallest cell, at chemical potentials midway between those of the film's equilibria with its two neighbouring solids. In rev-vdW-DF2's tests of this slab with Cl, CO and an adatom, a finer k-mesh than the energies' moved an energy of adsorption by up to 0.03 eV (1.5%), a wider cell (where the site was the same) by 0.02 eV (1.1%), and more held layers by 0.04 eV (2.2%), where the percentages are of those energies' mean size. The film is taken to be this form of the crystal, though it may grow in another, or be amorphous.", "method": "Plane-wave PAW DFT in our DFT code. rev-vdW-DF2 made the structures and vibrations, from starts that learned potentials proposed, and r²SCAN+rVV10, optB88-vdW and RPBE are single points on those structures. optB88-vdW is close kin to rev-vdW-DF2, so their agreement shows little. RPBE has no dispersion, so it binds large fragments too weakly, to the slab and to each other. A star marks what is adsorbed. Energies are electronic, with no zero-point energy unless they say so. PET-MAD ran with D3 dispersion. The slab is Ru32Si32, with its lowest 32 atoms held, in a cell of 0.97 nm² by 22.5 Å, with a dipole correction. Its k-mesh is 2×2 shifted for structures and 3×3 for energies, which are extrapolated from a Gaussian smearing of 0.2 eV. Each energy had a search for lower electronic states. rev-vdW-DF2's also tested for a magnet, and the other methods have spin only where it found one. In a bond or a structure the slab's atoms are marked (s) and the layer's (l), and z is from the slab's highest atom under the layer alone. Atoms count as bonded within 1.22 times the sum of their covalent radii plus 0.1 Å, and hollows of different stacking aren't told apart. Wavenumbers are with the slab held still, so by the reduced mass the stretch of a bond to one of its atoms is too low, by up to about half where that atom is much the lighter. The layer is held still too, so the stretch of a heavy atom's bond to one of its light atoms can be several times too low. The layer's copies are spectators, and whatever the equation names is added to them. Every structure has that same count, which stay whole on the slab but are arranged anew, and its energy is taken against the layer alone, as its own search arranged it, which needn't be the lowest way. What is added can squeeze the spectators into the rest of a small cell, which can cost more than on a wide face at this coverage. Only a metal atom that is added, bare or in a complex, may bond to spectators, and not if one of its ligands is their like. Any other bond to one counts as another species, and so as another step. Whether such a layer would form, or last at a process's temperature, isn't tested here. Each reactant and product is at its lowest found, in a cell of its own with the whole layer. But RuCl4* was sought by landing the free molecule, so a lower form may lie behind a barrier. A path may pass through such a form, and the values still count from the given one.", "the_layer_alone_in_rev-vdW-DF2": {"copies_by_their_bonds": {"Cl to 1 Ru and 1 Si": 4, "Cl to 2 Ru and 1 Si": 2}}, "search": "The learned potential PET-MAD began 18 scans and 40 guesses with the bonds half made, tried tops in 64 further arrangements of the spectators, and refined the lowest. DFT tried 3 of its lowest paths, and a lower one may exist. Moves between sites, of the spectators too, are taken to be faster than the step.", "known_errors": ["Against 15 barriers of small molecules on Ru, Rh, Ir and NiAl, derived from measurements (three are those of functionals that match molecular beams, one of them RPBE), the mean absolute error was 0.41 eV (46% of the mean size) in rev-vdW-DF2, 0.50 (55%) in r²SCAN+rVV10, 0.35 (39%) in optB88-vdW and 0.16 (18%) in RPBE. On average rev-vdW-DF2 put the 7 from the gas 0.56 eV (77%) too low, the 5 splittings on the surface 0.29 eV (31%) too low and the 3 recombinations 0.28 eV (22%) too high. In rev-vdW-DF2, 29 differences between them of over 0.2 eV (0.87 on average) were 58% off, and 86% had the right sign. So rev-vdW-DF2 missed our pass mark (0.2 eV and 25%, with differences under 50% off and 85% right in sign). RPBE met it. Trends between faces are barely tested. No measured case had a halogen, a precursor or a large ligand, or was on Mo or a silicide.", "In all 26 whole reactions that were checked against tabulated enthalpies (of metal halides, carbonyls and RuO₄), all four methods put the way from the gaseous precursor to the film too far uphill, by a mean 1.6 to 1.9 eV a molecule (47% to 57% of the mean size). Their spread doesn't show this error, and how it's shared among the steps is unknown.", "That check is of clean faces. Among spectators only two values were checked, water's binding among O on Ru and CO's barrier to burning among O on Rh (with 0.44 of a layer, against the measured 0.5), and the mean absolute error was 0.18 eV (20% of the mean size) in rev-vdW-DF2, 0.33 (37%) in r²SCAN+rVV10, 0.18 (21%) in optB88-vdW and 0.27 (30%) in RPBE. These are too few for a pass.", "A lower arrangement may exist. A fragment that is no step's reactant has seldom had such a start.", "Of 161 random states and tops on covered faces, a search twice as long from another seed found one lower by over 0.1 eV for 29 (18%), by 1.12 eV at most, and only a higher one for 25. It found one for 1 of the 2 that had none.", "In 14 random cases with no spin in the narrower cells, VASP's r²SCAN+rVV10 gave the saddles' heights over their two ends within 0.008 eV of this program's on average (1.0% of their mean size), and 0.04 eV at worst."], "outcome": "The top is a saddle that was converged on DFT's forces, with a negative curvature along its mode. DFT relaxations from its two sides gave the structures before and after it. Those could stop at 0.05 eV/Å, so either may be a shelf and no true minimum.", "top_above_the_reactants_eV": {"covered": {"rev-vdW-DF2": 0.17, "r²SCAN+rVV10": 0.18, "optB88-vdW": 0.09, "RPBE": -0.17, "range": "0.35 eV, 230% of their mean size (0.09 eV without RPBE)"}, "clean": {"rev-vdW-DF2": 0.36, "r²SCAN+rVV10": 0.35, "optB88-vdW": 0.39, "RPBE": 0.33}}, "top_above_the_free_molecule_eV": {"covered": {"rev-vdW-DF2": -2.03, "r²SCAN+rVV10": -2.03, "optB88-vdW": -2.14, "RPBE": 0.67, "range": "2.81 eV, 164% of their mean size (0.11 eV without RPBE)", "signs": "differ, but only by RPBE's"}, "clean": {"rev-vdW-DF2": -3.98, "r²SCAN+rVV10": -4.25, "optB88-vdW": -3.88, "RPBE": -2.01}}, "rise_of_the_top_from_the_clean_face_eV": {"rev-vdW-DF2": 1.96, "r²SCAN+rVV10": 2.22, "optB88-vdW": 1.73, "RPBE": 2.68, "range": "0.95 eV, 44% of their mean size (0.49 eV without RPBE)", "signs": "agree"}, "rates": {"about": "By transition-state theory, at kT/h over the highest in free energy of the top and the two sides, with no tunnelling, diffusion or count of equivalent paths. Where two fragments meet, a constant is per site, and is to be multiplied by both coverages. The adsorbate's atoms vibrate harmonically on a rigid slab, with imaginary modes and those under 50 cm⁻¹ raised to that, which understates the entropy of what is loosely bound. They leave out the layer's own vibrations and the entropy of its arrangements. The products apart have no energy here, so no rise to them is counted.", "°C": [200, 300, 400], "forward": {"rev-vdW-DF2_zero_point_change_to_the_top_eV": -0.01, "rev-vdW-DF2_prefactor_over_the_top_at_300_°C_per_s": "8.1e+12", "log10_rate_constant_per_s": {"rev-vdW-DF2": [11.2, 11.5, 11.7], "r²SCAN+rVV10": [11.1, 11.4, 11.6], "optB88-vdW": [12.0, 12.2, 12.3], "RPBE": [13.0, 13.1, 13.1], "range": [1.9, 1.7, 1.5], "range_without_RPBE": [0.9, 0.8, 0.7]}}, "from_the_gas": {"about": "Of an ideal gas that is trapped at every collision, and then either leaves or takes this step, on 15 sites a nm². It assumes a free way to where the path begins, which may be a ready hole in the layer, so the real chance may be orders of magnitude lower.", "collisions_per_site_and_s_at_10_Pa": [5200.0, 4700.0, 4300.0], "log10_chance_per_collision_if_the_way_in_is_free": {"rev-vdW-DF2": [0.0, 0.0, 0.0], "r²SCAN+rVV10": [0.0, 0.0, 0.0], "optB88-vdW": [0.0, 0.0, 0.0], "RPBE": [-16.2, -14.4, -13.1], "range": [16.2, 14.4, 13.1], "range_without_RPBE": [0.0, 0.0, 0.0]}}}, "in_rev-vdW-DF2": {"apart": {"RuCl4*": "Ru to 2 Ru and 2 Si; Cl to 1 Ru (×4)"}, "along_the_path": {"before": {"eV_against_the_top_on_the_structures_mesh": 0.0, "parting_Ru1–Cl5_Å": 2.58, "bonded": "Ru to 2 Ru and 2 Si; Cl to 1 Ru (×3)"}, "top": {"eV_against_the_top_on_the_structures_mesh": 0.0, "parting_Ru1–Cl5_Å": 2.75, "bonded": "Ru to 2 Ru and 2 Si; Cl to 1 Ru (×3)"}, "after": {"eV_against_the_top_on_the_structures_mesh": -0.14, "parting_Ru1–Cl5_Å": 3.77, "bonded": "Ru to 2 Ru and 2 Si; Cl to 1 Ru (×3)"}}, "at_the_top": {"bonds_to_the_slab_Å": {"Ru1–Si(s)": [2.32, 2.47], "Ru1–Ru(s)": [2.81, 2.95], "Cl3–Ru(s)": [2.41], "Cl4–Ru(s)": [2.49], "Cl5–Ru(s)": [2.41]}, "own_bonds_Å": {"Ru1–Cl2": 2.33, "Ru1–Cl3": 2.26, "Ru1–Cl4": 2.4, "Ru1–Cl5": 2.75}, "bader_charge_e": -1.23, "bader_charges_e": {"Ru1": 0.28, "Cl2": -0.4, "Cl3": -0.32, "Cl4": -0.37, "Cl5": -0.42}, "work_function_eV": {"the_layer_alone": 5.64, "with_it": 6.24}, "wavenumbers_cm-1": "22 74 86 101 118 153 167 181 193 240 244 251 284 329 394", "to_the_nearest_spectators_Å": ["Cl3–Cl(l) 2.80", "Cl5–Cl(l) 3.17", "Cl2–Cl(l) 3.21"], "structure_Å": "Ru1 0.00 0.00 1.65; Cl2 -0.28 1.18 3.64; Cl3 2.19 -0.17 2.15; Cl4 -2.36 -0.30 1.98; Cl5 0.23 -2.69 2.19; Si(s) 0.92 1.58 -0.01; Si(s) -0.84 -0.84 -0.35; Ru(s) -1.56 1.61 -0.26; Ru(s) 2.00 -0.80 -0.16; Ru(s) -3.29 -0.79 -0.27; Ru(s) 0.11 -3.14 -0.17; Cl(l) 4.89 -0.88 2.45; Cl(l) -2.81 -3.47 2.59; Cl(l) -1.91 3.18 1.73"}}, "notes": ["Each method takes the free molecule at its own lowest spin, with 0 unpaired electrons in rev-vdW-DF2, but 4 in r²SCAN+rVV10. On the surface they all began from rev-vdW-DF2's spin, so one that favours another may bind it too weakly, by up to several tenths of an eV.", "Where a top lies below the reactants or the products, the barrier is only the rise to the higher of those.", "In RPBE the reactant lies above the free molecule at this structure, so barriers and rates from that state mean little there."], "doubts": ["The barrier to getting through the layer from the gas has no estimate here, and may be what limits this step.", "Some of these results are doubtful; see the notes after them."], "notes_on_the_results": {"doubts": ["RuCl4*, with the layer, moves an atom of the slab by about 0.76 Å, so it doesn't simply lie on the face as that was cut.", "In rev-vdW-DF2 2 of 5 starts of RuCl4* didn't stay as they were. The lowest of those bonded to a spectator, or changed or pushed off one, 0.79 eV below the given state, which may be short-lived.", "On a rigid slab the saddle has no imaginary mode, so its lowest one is left out of the rates.", "The top, with the layer, moves an atom of the slab by about 0.8 Å, so it doesn't simply lie on the face as that was cut."]}, "run_times": ["a search for a fragment's layers with the learned potential PET-MAD (80 atoms): 1,948 s on 16 vCPUs (AMD EPYC).", "anneals by molecular dynamics, and relaxations with a learned potential, and not DFT (70 atoms): 118 s on one shared H100.", "relaxations with a learned potential, and not DFT (70 atoms): 1 s on one shared H100.", "rev-vdW-DF2 relaxation of a slab in our DFT code, 5 runs (70 atoms): 57 to 94 s each on 16 vCPUs (AMD EPYC).", "rev-vdW-DF2 single point on a slab in our DFT code, with a search for lower electronic states, 3 runs (70 to 75 atoms): 21 to 438 s each on 16 vCPUs (AMD EPYC, Intel Xeon).", "a search for a fragment's poses with the learned potential PET-MAD (69 atoms): 687 s on 16 vCPUs (AMD EPYC).", "a search for a step's saddles with the learned potential PET-MAD, 2 runs (69 to 75 atoms): 426 to 1,162 s each on 16 vCPUs (AMD EPYC, Intel Xeon).", "a search for a fragment's poses among spectators with the learned potential PET-MAD (75 atoms): 504 s on 16 vCPUs (Intel Xeon).", "rev-vdW-DF2 search for a saddle and its ends in our DFT code, with the learned potential PET-MAD choosing the steps (75 atoms): 1,028 s on 16 vCPUs (AMD EPYC).", "r²SCAN+rVV10 single point on a slab in our DFT code, with a search for lower electronic states, 2 runs (70 to 75 atoms): 102 to 152 s each on 16 vCPUs (AMD EPYC).", "optB88-vdW single point on a slab in our DFT code, with a search for lower electronic states, 2 runs (70 to 75 atoms): 43 to 50 s each on 16 vCPUs (AMD EPYC, Intel Xeon).", "RPBE single point on a slab in our DFT code, with a search for lower electronic states, 2 runs (70 to 75 atoms): 31 to 89 s each on 16 vCPUs (AMD EPYC, Intel Xeon).", "rev-vdW-DF2 force constants of an adsorbate by finite differences in our DFT code (75 atoms): 350 s on 16 vCPUs (Intel Xeon)."]}